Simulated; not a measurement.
{"formula": "Fe2Ir", "space_group": "C2/m", "property": "Bader charges", "method": {"name": "r²SCAN, with Bader's analysis of the density", "program": "our DFT code", "known_error": "In our tests on over 100 crystals, our DFT code's and VASP's mean charges of an element differed by 0.01 e in the median, and by about 0.3 e at most, in perchlorates, where our DFT code's match a calculation with all the electrons."}, "notes": ["Sites are numbered by element in the order of the structure's list, and are given only where an element's atoms differ by 0.05 e or more.", "A Bader charge is not an oxidation state: in a salt it's usually smaller, and in an alloy it also counts how the atoms share the space.", "Our own script averages the atoms' charges, and gives any maximum of the density on a bond between two like atoms of a non-metal or metalloid to those atoms.", "Electrons between the atoms, as in an electride, count as an atom's unless the density has a maximum there.", "The values leave out spin–orbit coupling.", "The remaining notes are on the crystal's structure and ground state.", "r²SCAN puts the magnetic metals Cr, Fe and Co too low in energy beside many of their compounds, so one that has been made can seem unstable, most of all where that element is among its competing phases.", "The magnetic orders were compared without spin–orbit coupling, which is strong on Ir, and can change which is lowest.", "r²SCAN can give a metal moments that are too large, or that the real one lacks, and can choose the wrong order."], "structure": {"cell": {"a": 9.436, "b": 2.914, "c": 5.962, "beta": 107.79}, "sites": [["Fe", "2a", 0, 0, 0], ["Fe", "2c", 0, 0, 0.5], ["Fe", "4i", 0.3359, 0, 0.164], ["Ir", "4i", 0.3383, 0, 0.679]], "relaxed_in": "r²SCAN", "starting_structure": "a calculated one from the Alexandria database"}, "values": {"mean_charges_e": {"Fe": 0.43, "Ir": -0.87}, "charges_of_unlike_sites_e": {"Fe1": 0.42, "Fe2": 0.52, "Fe3": 0.4}, "mean_basin_volumes_Å3": {"Fe": 10.7, "Ir": 17.6}}, "ground_state": {"method": "r²SCAN", "program": "our DFT code", "energy_above_hull_meV_per_atom": 62, "magnetic_order": "ferromagnetic"}, "notes_on_the_results": {"notes": ["The remaining notes are on the crystal's structure and ground state.", "The crystal's relaxation began in space group Cm with 6 atoms in the primitive cell, and ended within 0.03 Å of the higher symmetry of space group C2/m.", "Another structure of this formula, one from Alexandria in space group Cmcm, lies 43 meV per atom below the crystal."]}, "run_times": {"this_property": ["Our DFT code, r²SCAN single point with Bader charges (6 atoms, 1,152 k-points, spin-polarised): 28 s on 16 vCPUs (AMD EPYC)."]}}